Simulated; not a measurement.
{"formula": "Na2MoO4", "space_group": "Fd-3m", "property": "relaxed structure and ground state", "method": {"name": "r²SCAN", "program": "VASP 6.6.1", "in_general": "The crystal is relaxed with density functional theory in VASP, a plane-wave PAW code, using r²SCAN, a meta-GGA functional, with spin. DFT starts from a learned potential's guess (PET-MAD or PET-OMat) where that lies near the starting structure, and from the starting structure too where the guess goes far. A few collinear magnetic orders are tried wherever a moment survives, and the relaxation keeps the starting symmetry unless such an order lowers it. All this is at 0 K, for perfectly ordered crystals, without zero-point energy, spin–orbit coupling, a Hubbard U or long-range dispersion forces. VASP gives the energies, forces and stresses, and our own optimiser moves the atoms and the cell, with the stress corrected for the finite cutoff."}, "structure": {"origin_choice": 2, "cell": {"a": 9.049}, "sites": [["Na", "16c", 0, 0, 0], ["Mo", "8b", 0.375, 0.375, 0.375], ["O", "32e", 0.2618, 0.2618, 0.2618]], "relaxed_in": "r²SCAN", "starting_structure": "a measured one from the Crystallography Open Database", "before_relaxation": {"space_group": "Fd-3m", "origin_choice": 2, "cell": {"a": 9.109}, "sites": [["Na", "16c", 0, 0, 0], ["Mo", "8b", 0.375, 0.375, 0.375], ["O", "32e", 0.2627, 0.2627, 0.2627]]}}, "values": {"volume_Å3_per_atom": 13.23, "density_g_per_cm3": 3.69, "formation_energy_eV_per_atom": -2.256, "cohesive_energy_eV_per_atom": 4.97, "band_gap_eV": 4.85, "least_direct_gap_eV": 4.86, "magnetic_order": "none"}, "measured": ["Measured at 298 K: a = 9.109 Å (Fortes, Acta Crystallographica E, 2015; COD 2240655). The relaxed volume is 2.0% smaller. In the measured cell, the relaxed fractional coordinates put every atom within 0.02 Å of its measured place."], "notes_on_the_results": {"notes": ["Relaxed Na₂MoO₄: space group Fd-3m, 14 atoms in the primitive cell, 13.23 Å³ per atom, 3.69 g/cm³", "Neighbours: Na has 6 O at 2.37 Å [NaO₆ octahedron, angles 85 to 95°]. Mo has 4 O at 1.77 Å [MoO₄ tetrahedron]. O has 1 Mo at 1.77 Å and 3 Na at 2.37 Å. The shortest Na–Na distance is 3.20 Å, Na–Mo 3.75 Å and Mo–Mo 3.92 Å.", "Formation energy: −2.256 eV per atom, from bcc Na (space group Im-3m), bcc Mo (space group Im-3m) and O₂ molecules.", "Cohesive energy: 4.97 eV per atom, from free atoms. The elements' own are Na 1.08, Mo 5.61, O 2.81.", "Magnetism: no moments survive from a start with parallel spins.", "Band gap (r²SCAN): 4.85 eV, indirect, from Γ to a point near k = (0.46, 0, 0). The least direct gap is 4.86 eV, at a point near k = (0.19, 0, 0). Here k is in the reciprocal axes of the conventional cell."]}, "run_times": {"this_calculation": ["VASP, r²SCAN single point, 2 runs (14 atoms): 1.9 min (3×3×3 k-mesh, spin-polarised, light settings) and 2.2 min (5×5×5 k-mesh) on 4 vCPUs (AMD EPYC).", "The learned potential PET-OMat, finite-difference Hessian to precondition DFT's relaxation (14 atoms): 13 s on 4 vCPUs (AMD EPYC).", "VASP, r²SCAN relaxation (14 atoms, 3×3×3 k-mesh, 3 steps): 3.4 min on 4 vCPUs (AMD EPYC).", "VASP, r²SCAN single point with band energies (14 atoms, 4×4×4 k-mesh, bands at 51 k-points): 4.0 min on 4 vCPUs (AMD EPYC).", "Together these used 47 vCPU-minutes."]}}